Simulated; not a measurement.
{"title": "Si₂H₆(g) + Cl* → SiH₃* + SiH₃Cl(g), at a surface Ge atom on Cl-covered Ge(111)", "sort": "exchange with a surface group", "process": "epitaxy on Ge from the vapour, or its doping, pretreatment or contamination", "equation": "Si₂H₆(g) + Cl* → SiH₃* + SiH₃Cl(g)", "surface": "Cl-covered Ge(111): unreconstructed. Each dangling bond bears Cl. The site is a surface Ge atom. In the equation, * marks a group on the surface.", "molecules": ["disilane"], "series": [{"series": "exchange with a surface group, as the reaction changes (crystal: Ge; face: (111); cover of the other sites: Cl; at a surface Ge atom)", "what_changes": "the reaction", "here": "Si₂H₆(g) + Cl* → SiH₃* + SiH₃Cl(g)"}, {"series": "exchange with a surface group, as the crystal changes (reaction: Si₂H₆(g) + Cl* → SiH₃* + SiH₃Cl(g); face: (111); cover of the other sites: Cl)", "what_changes": "the crystal", "here": "Ge, at a surface Ge atom"}, {"series": "exchange with a surface group, as the face changes (reaction: Si₂H₆(g) + Cl* → SiH₃* + SiH₃Cl(g); crystal: Ge; cover of the other sites: Cl; at a surface Ge atom)", "what_changes": "the face", "here": "(111)"}], "method": {"slab": "The slab has 8 atomic layers, and was built at the bulk's r²SCAN+rVV10 lattice constants. Its lowest two layers are held, as is the underside's ending of H. The top's reconstruction and cover were chosen, and weren't tested against others. For this record DFT relaxed all but the 27 held atoms of the slab's 90 (Ge₇₂H₉Cl₉), in a periodic cell of 12.00 by 12.00 Å at 120° (1.25 nm²) that is 32.5 Å high.", "dft": "Plane-wave PAW DFT in our DFT code, with a cutoff of 510 eV (around which the plane waves fade out), a 2×2 mesh of k-points shifted from Γ by 0.5 and 0.5 of a step, Gaussian smearing of 0.02 eV and a dipole correction. Each gas is one molecule in a box, at the same cutoff. Structures were converged on r²SCAN+rVV10's own forces, to 0.03 eV/Å unless a doubt says otherwise, by our optimiser, in which a learned potential only chooses the next point. Each energy is then a single point with a search for lower electronic states, magnetic ones included. The values in HSE06-D3(BJ), rev-vdW-DF2 and RPBE are such single points on r²SCAN+rVV10's structures, and not those methods' own minima or saddles. RPBE has no dispersion term, so can put a state that dispersion binds, as it does a large adsorbed molecule, far too high.", "search": "Paths were searched with the potential PET-MAD (PET-MAD-S 1.6, learned from r²SCAN without spin), with D3(BJ) added. From 1 choice of reacting atoms it relaxed 315 poses with the bonds half made, tried to climb from 39 of them to saddles, and drove the bonds from 30 other starts, and found 4 paths, repeats included. 2 of the lowest paths were then tried in DFT. A path, or another reaction altogether, may exist.", "zero_point_terms": "They are harmonic, from the vibrations of 13 atoms at and around the reacting bonds, with all the others held. Each is for r²SCAN+rVV10's own states, and needn't suit a method whose value is between others.", "warnings": "The optimiser's points go through the program's interface for dynamics, which can warn of a trajectory's energy whenever the search jumps to an unrelated structure. A real change of electronic state at a given structure shows against its single point, and is then listed as a doubt."}, "known_errors": ["This sort of step hasn't been checked against measurements. Where 17 of our saddles' energies from the gas were set against experiments, mostly for small molecules on silicon and metals, r²SCAN+rVV10 was off by 0.38 eV on average (70% of their mean size), and too low in 16. On the same structures the error was 0.30 eV (55%) in rev-vdW-DF2, 0.28 eV (51%) in RPBE.", "In 94 random steps of this kind, a second search with two to four times the tries found a path more than 0.1 eV lower, or one with no barrier, in 6, where barriers averaged 1.0 eV. Six slower ones hadn't ended, and neither search can find a mechanism that wasn't among its routes.", "On our structures, mostly of non-metals, VASP's single points repeated 133 of r²SCAN+rVV10's barriers to 0.008 eV on average (1% of their mean size), and 159 reaction energies to 0.012 eV (1%). A finer k-mesh moved such values by under 0.01 eV on average (under 1%), and by 0.17 eV at most.", "Energies are electronic ones, extrapolated to no smearing, with no zero-point, thermal or entropy terms and no spin–orbit coupling. They hold for this slab and coverage, and the slab's size wasn't varied for this case."], "reacting_bonds": {"where_the_product's_search_began": "the two bonds swap partners", "bonds_to_form": ["Si91–Ge5", "Si92–Cl89"], "bonds_to_break": ["Si91–Si92", "Ge5–Cl89"]}, "outcome": "No path for this step was found, so the barrier is unknown. One search ended thus: “It reacted in another way first.” The product is the lowest that a separate search with the potential found, relaxed by DFT.", "values": [{"quantity": "barrier", "definition": "No path was found.", "eV": null}, {"quantity": "adsorption energy", "definition": "The energy of the adsorbed complex less that of the reactants apart. It's negative where the gas binds, before it reacts. Only places near the reacting sites were searched.", "eV": {"r²SCAN+rVV10": -0.18, "HSE06-D3(BJ)": -0.25, "rev-vdW-DF2": -0.18, "RPBE": 0.17}, "agreement": "The slab's 3 methods with dispersion agree on the sign, and span 0.07 eV, or 39% of r²SCAN+rVV10's value. RPBE, without dispersion, has the opposite sign to r²SCAN+rVV10.", "zero_point_term_to_add_eV": {"r²SCAN+rVV10": 0.01}}, {"quantity": "reaction energy", "definition": "The energy of the products apart less that of the reactants apart. It's negative where the step releases energy.", "eV": {"r²SCAN+rVV10": -0.76, "HSE06-D3(BJ)": -0.81, "rev-vdW-DF2": -0.74, "RPBE": -0.52}, "agreement": "The slab's 3 methods with dispersion agree on the sign, and span 0.07 eV, or 9% of r²SCAN+rVV10's value. RPBE, without dispersion, has the same sign as r²SCAN+rVV10.", "zero_point_term_to_add_eV": {"r²SCAN+rVV10": 0.04}}], "states": {"about": "All of these are r²SCAN+rVV10's, unless a key names another method. An atom's number is its place in the cell, and a bonded neighbour is any atom within about 1.3 times the sum of the covalent radii, which at a saddle can be a mere contact. Energies count from the surface before the step, with any arriving gas far away. Stiff vibrations are the harmonic ones above 1300 cm⁻¹, of the atoms around the reacting bonds alone. Bader's charges are left out where their basins were doubtful, and on a slab with covalent bonds between like atoms, where their signs can mislead. Löwdin's are on another scale, and are too positive by the electrons that their orbitals miss, as their mean shows. A slab's gap and edges are those of the whole thin slab at its k-points, surface states and underside included, so they aren't the material's own. Those points omit Γ, so they can overstate even the slab's gap, and serve only to compare states. Where a molecule has no bound empty level, its LUMO is a state of its box. The dipole is the whole cell's, and is positive where its positive end is on top.", "in_order": [{"state": "the surface before the step", "is": "a minimum", "lengths_Å": {"Ge5–Cl89": 2.15}, "bonded_neighbours_Å": {"Ge5": "Cl89 2.15, Ge18 2.44, Ge14 2.44, Ge17 2.44", "Cl89": "Ge5 2.15"}, "loewdin_charges_e": {"Ge5": 0.34, "Cl89": -0.19, "mean of all atoms": 0.03}, "gap_eV": {"r²SCAN+rVV10": 1.17, "HSE06-D3(BJ)": 1.54}, "band_edges_from_the_vacuum_eV": {"r²SCAN+rVV10": {"highest_filled": -6.24, "lowest_empty": -5.07}, "HSE06-D3(BJ)": {"highest_filled": -6.49, "lowest_empty": -4.95}}, "dipole_e_Å": -1.17}, {"state": "the arriving gas", "is": "a molecule of Si₂H₆", "lengths_Å": {"Si91–Si92": 2.34}, "stiff_vibrations_per_cm": [2209, 2214, 2215, 2216, 2224, 2225], "bonded_neighbours_Å": {"Si91": "H96 1.48, H97 1.48, H98 1.48, Si92 2.34", "Si92": "H95 1.48, H94 1.48, H93 1.48, Si91 2.34"}, "loewdin_charges_e": {"Si91": 0.4, "Si92": 0.4, "mean of all atoms": 0.05}, "homo_lumo_gap_eV": {"r²SCAN+rVV10": 7.19, "HSE06-D3(BJ)": 7.45}}, {"state": "the adsorbed complex", "is": "a minimum off the path, the lowest that was found with the gas whole, which may lie at another site", "energy_eV": -0.18, "lengths_Å": {"Si91–Si92": 2.35, "Si91–Cl89": 3.52, "Si92–Cl89": 3.52}, "stiff_vibrations_per_cm": [2203, 2211, 2213, 2214, 2221, 2223], "bonded_neighbours_Å": {"Cl89": "Ge5 2.16", "Si91": "H97 1.49, H98 1.49, H96 1.49, Si92 2.35", "Si92": "H95 1.48, H93 1.49, H94 1.49, Si91 2.35"}, "loewdin_charges_e": {"Cl89": -0.19, "Si91": 0.38, "Si92": 0.38, "mean of all atoms": 0.03}, "gap_eV": {"r²SCAN+rVV10": 1.17, "HSE06-D3(BJ)": 1.54}, "dipole_e_Å": -1.19}, {"state": "the surface after the step", "is": "a minimum", "lengths_Å": {"Si91–Ge5": 2.41}, "stiff_vibrations_per_cm": [2251, 2278, 2279], "bonded_neighbours_Å": {"Ge5": "Si91 2.41, Ge18 2.45, Ge14 2.45, Ge17 2.45", "Si91": "H98 1.48, H96 1.48, H97 1.48, Ge5 2.41"}, "loewdin_charges_e": {"Ge5": 0.0, "Si91": 0.48, "mean of all atoms": 0.03}, "gap_eV": {"r²SCAN+rVV10": 1.2, "HSE06-D3(BJ)": 1.56}, "band_edges_from_the_vacuum_eV": {"r²SCAN+rVV10": {"highest_filled": -5.95, "lowest_empty": -4.75}, "HSE06-D3(BJ)": {"highest_filled": -6.19, "lowest_empty": -4.63}}, "dipole_e_Å": -0.96}, {"state": "the leaving gas", "is": "a molecule of SiH₃Cl", "lengths_Å": {"Si92–Cl89": 2.05}, "stiff_vibrations_per_cm": [2246, 2256, 2257], "bonded_neighbours_Å": {"Cl89": "Si92 2.05", "Si92": "H94 1.48, H95 1.48, H93 1.48, Cl89 2.05"}, "loewdin_charges_e": {"Cl89": -0.26, "Si92": 0.8, "mean of all atoms": 0.06}, "homo_lumo_gap_eV": {"r²SCAN+rVV10": 7.31, "HSE06-D3(BJ)": 7.87}}]}, "structures": {"about": "Positions in Å of the reacting groups and the atoms that hold them, with the vacuum along +z. The slab is periodic in its plane, so two bonded atoms may be printed a cell apart. The minima and saddles are r²SCAN+rVV10's.", "the surface before the step": "Ge5 2.01 5.77 18.11; Ge14 2.01 3.46 17.33; Ge17 0.01 6.92 17.33; Ge18 4.01 6.92 17.33; Cl89 2.01 5.77 20.26", "the surface after the step": "Ge5 2.01 5.77 18.30; Ge14 2.02 3.51 17.35; Ge17 0.05 6.89 17.35; Ge18 3.95 6.91 17.35; Si91 2.02 5.77 20.71; H96 2.60 7.05 21.13; H97 0.61 5.63 21.14; H98 2.84 4.62 21.13"}, "run_times": ["relaxations with the learned potential PET-MAD and D3(BJ) (90 atoms): 25 s on 8 vCPUs (AMD EPYC).", "search for the step's paths with the learned potential PET-MAD and D3(BJ), 2 runs (98 atoms): 5,383 to 7,461 s each on 16 vCPUs (AMD EPYC, Intel Xeon).", "r²SCAN+rVV10 relaxation in our DFT code, with the learned potential PET-MAD choosing the steps, 4 runs (90 to 98 atoms): 63 to 111 s each on 16 vCPUs (AMD EPYC).", "r²SCAN+rVV10 single point in our DFT code, with a search for lower electronic states, 4 runs (90 to 98 atoms): 148 to 675 s each on 16 vCPUs (AMD EPYC, Intel Xeon).", "r²SCAN+rVV10 relaxation of a molecule in our DFT code, with the learned potential PET-MAD choosing the steps, 2 runs (5 to 8 atoms): 16 to 22 s each on 8 vCPUs (AMD EPYC, Intel Xeon).", "r²SCAN+rVV10 single point of a molecule in our DFT code, with a search for lower electronic states, 2 runs (5 to 8 atoms): 25 to 31 s each on 8 vCPUs (AMD EPYC, Intel Xeon).", "r²SCAN+rVV10 search for saddles and their ends in our DFT code, with the learned potential PET-MAD choosing the steps, 2 runs (98 atoms): 10,407 to 10,885 s each on 16 vCPUs (AMD EPYC, Intel Xeon).", "search for the lowest product with the learned potential PET-MAD and D3(BJ) (98 atoms): 258 s on 16 vCPUs (AMD EPYC).", "rev-vdW-DF2 single point of a molecule in our DFT code, with a search for lower electronic states, 2 runs (5 to 8 atoms): 11 to 22 s each on 8 vCPUs (AMD EPYC, Intel Xeon).", "RPBE single point of a molecule in our DFT code, with a search for lower electronic states, 2 runs (5 to 8 atoms): 6 to 12 s each on 8 vCPUs (AMD EPYC, Intel Xeon).", "HSE06-D3(BJ) single point of a molecule in our DFT code, with a search for lower electronic states, 2 runs (5 to 8 atoms): 13 to 26 s each on 8 vCPUs (AMD EPYC, Intel Xeon).", "rev-vdW-DF2 single point in our DFT code, with a search for lower electronic states, 4 runs (90 to 98 atoms): 194 to 441 s each on 16 vCPUs (AMD EPYC, AMD EPYC 9755, Intel Xeon Platinum 8488C).", "RPBE single point in our DFT code, with a search for lower electronic states, 4 runs (90 to 98 atoms): 161 to 308 s each on 16 vCPUs (AMD EPYC, Intel Xeon, Intel Xeon 6975P-C).", "HSE06-D3(BJ) single point in our DFT code, with a search for lower electronic states, 3 runs (90 to 98 atoms): 1,085 to 1,340 s each on 16 vCPUs (AMD EPYC, Intel Xeon).", "r²SCAN+rVV10 force constants by finite differences in our DFT code, 4 runs (90 to 98 atoms): 986 to 2,528 s each on 16 vCPUs (AMD EPYC, Intel Xeon).", "r²SCAN+rVV10 force constants by finite differences in our DFT code, 2 runs (5 to 8 atoms): 80 to 116 s each on 8 vCPUs (AMD EPYC, Intel Xeon).", "HSE06-D3(BJ) single point in our DFT code, with a search for lower electronic states (98 atoms): 31 s on one H100."]}